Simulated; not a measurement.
{"formula": "Na4Pa3TaN8", "space_group": "R-3m", "property": "orbital make-up of the electronic states", "method": {"name": "r²SCAN, with Löwdin's projections of the states", "program": "our DFT code", "known_error": "In our tests on 61 crystals, our DFT code and VASP agreed within 0.05 eV on a centre and 1 point on a share nine times in ten, but another choice of orbitals often changes a share by 10 to 60% of itself, and typically moves a centre by 0.1 eV, or by 0.3 for an early metal's d and 0.7 for a metal's p."}, "notes": ["Our DFT code projects the states on free atoms' orbitals, made orthogonal by Löwdin's method, and our own script averages over energy, so counts and shares are approximate.", "A shell's centre is the mean energy of the middle 80% of its filled states, over all its element's atoms, and its marks are the means around their 10% and 90% points. Its count includes its share of the bonds, so a formally empty shell has one too.", "What a shell has below the lowest energy that is counted, as in the 2s bands of N, O and F, is left out, so its count can be short.", "Energies are from the valence-band top, and states are counted down to −12 eV. A shell may have gaps between its marks, so its centre is a mean and needn't be a level. Weight in a distant band can pull a mark far out, and the centre too.", "In reality the 5f states of Pa are much changed by spin–orbit coupling and by correlation, which are left out, so their figures are only a rough guide.", "The shares of the highest filled and the lowest empty state are means over any states that are degenerate with them. Those within 0.3 eV can differ, since a flatter band nearby can outweigh that state.", "The rest of the states lies in shells that aren't named, such as most elements' outer s, or in no orbital, as between the atoms. Most metals' empty p shells aren't projected on, so their neighbours' counts and shares take in part of that weight.", "The d shell of Pa is wide enough to take in part of the neighbours' states, so its weight in the filled states can be too high.", "These states are calculated without spin–orbit coupling, which would split Ta 5d.", "The remaining notes are on the crystal's structure and ground state.", "Few compounds of Pa have been made, so a missing competing phase is likelier than usual.", "The gap in r²SCAN is typically 20 to 30% too narrow, by our tests.", "With spin–orbit coupling a gap in r²SCAN is usually too narrow, so it needn't be nearer the real one than the gap without."], "values": {"filled_shells": {"Pa 6d": {"electrons_per_atom": 1.9, "centre_eV": -3.06, "lower_mark_eV": -4.9, "upper_mark_eV": -1.4}, "Pa 5f": {"electrons_per_atom": 1.6, "centre_eV": -1.69, "lower_mark_eV": -4.3, "upper_mark_eV": -0.7}, "Ta 5d": {"electrons_per_atom": 2.7, "centre_eV": -3.11, "lower_mark_eV": -4.9, "upper_mark_eV": -1.4}, "N 2p": {"electrons_per_atom": 4.0, "centre_eV": -2.21, "lower_mark_eV": -3.9, "upper_mark_eV": -0.7}}, "shares_within_0.3_eV_of_the_valence_band_top_percent": {"N 2p": 74, "Pa 5f": 14, "Pa 6d": 2, "Ta 5d": 1, "the rest": 10}, "shares_within_0.3_eV_of_the_conduction_band_bottom_percent": {"Pa 5f": 68, "Ta 5d": 16, "Pa 6d": 7, "N 2p": 4, "the rest": 5}, "shares_of_the_highest_filled_state_percent": {"N 2p": 75, "Pa 5f": 14, "the rest": 11}, "shares_of_the_lowest_empty_state_percent": {"Pa 5f": 66, "Ta 5d": 14, "Pa 6d": 9, "N 2p": 4, "the rest": 7}}, "structure": {"cell": {"a": 6.911, "c": 16.937}, "sites": [["Na", "3a", 0, 0, 0], ["Na", "9e", 0.5, 0, 0], ["Pa", "9d", 0.5, 0, 0.5], ["Ta", "3b", 0, 0, 0.5], ["N", "6c", 0, 0, 0.2296], ["N", "18h", 0.1579, 0.8421, 0.5623]], "relaxed_in": "r²SCAN", "starting_structure": "a calculated one from the Alexandria database"}, "ground_state": {"method": "r²SCAN", "program": "our DFT code", "energy_above_hull_meV_per_atom": 44, "magnetic_order": "none"}, "run_times": {"this_property": ["Our DFT code, r²SCAN single point with density of states (16 atoms, 5×5×5 k-mesh, 10×10×10 k-mesh for the density of states): 30 s on 16 vCPUs (Intel Xeon)."]}}